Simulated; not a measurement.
{"defect": "a vacancy of O", "place": "4.2 Å into the amorphous HfO₂ from interface 2, amorphous In₂O₃ over amorphous HfO₂", "stack": "amorphous HfO₂ on amorphous In₂O₃", "series": ["the O vacancy in a stack of amorphous HfO₂ on amorphous In₂O₃, by its depth at interface 2, amorphous In₂O₃ over amorphous HfO₂"], "model": "The clean cell has 250 atoms and is 11.0 × 11.0 Å in the plane. It repeats 14 Å of amorphous In₂O₃ and 12 Å of amorphous HfO₂, with no vacuum. The periodic stack has 14 Å of amorphous In₂O₃ and 12 Å of amorphous HfO₂, with two abrupt interfaces and no hydrogen. Both glasses were melted and quenched together, with walls to keep their cations from mixing, on the learned potential NEP89, and then annealed on the learned potential PET-MAD, while a restraint kept the layers from polarising along the normal. This one was chosen from 8 that r²SCAN relaxed, by their energies, gaps, built-in fields and odd coordinations. r²SCAN aged it by keeping whichever of 420 local disturbances lowered it without ordering the glass further, and relaxed its atoms and its period at a fixed area. It is one model of many possible local structures.", "method": "Plane-wave PAW DFT in our DFT code, with waves that fade out about a cutoff of 510 eV and end at 561, the one k-point (¼, ¼, ¼) and 0.01 eV of Gaussian smearing. The meta-GGA r²SCAN and the screened hybrid HSE06 each relaxed all the atoms, at a fixed lattice. The learned potential PET-MAD, which knows no charge, relaxed 38 starts near this site and proposed 8 forms. Rough neutral single points, and then the relaxed states' orbitals, suggested which charges could be stable with the Fermi level between about -0.2 and 3.6 eV on HSE06's scale below. No charge past ±4 was tried, nor past ±2 in a cell that differs from the clean one only by an O atom or an added H. r²SCAN relaxed the likeliest forms, and some that were built by rule, with the charge +2, +1 or 0. In each charge that it held, it also relaxed any new form among the lowest two that another learned potential found from those forms and 32 or more distortions. That search had two rounds, whose starts and forms are counted together, repeats included. The second had more and other distortions, and handed up to twice as many forms to r²SCAN. HSE06 relaxed the lowest of them and further starts, with the charge +2 or 0. Each charge's lowest state was then solved again, in every functional, with a free spin and a search for lower electronic states. A charge counts only if it stays at the defect. Its periodic images are removed by this study's own solution of Komsa and Pasquarello's model, with a Gaussian charge and a fitted dipole between layers of calculated permittivity, lined up at the far atoms. As a check, HSE06 relaxed each state again in a cell of twice the area, without that search. A layer's band edges are calculated apart, in the same functional on a k-mesh, and lined up by the potential at its inner atoms. They are the bulk material's, and lack a thin layer's confinement, though a monolayer's are those of the lone sheet. A crystal's have r²SCAN's shift from spin–orbit coupling, which nothing else has, and a glass's lie in the tails of its bands. No energy has vibrations or temperature.", "known_errors": "Against 10 measured levels of dangling bonds at Si and SiC under SiO₂, HSE06 was 0.58 eV off on average (28% of the gap). That failed our check, as it did no better between like cases than predicting no change. On Si its +1/0 levels were on average 0.31 eV too low (28%), and its 0/−1 levels 0.13 eV too high (12%). On SiC those of a C adatom over a second-layer C, which may not be the measured centre, were 2.01 eV too high (62%). Against 46 measured levels of main-group defects in bulk crystals, placed in the middle of such stacks' channels, HSE06 gave a value for 43, and was 0.13 eV off on average (7% of the gap). That missed our marks, but beat predicting no change between like cases. Against 24 measured levels of transition metals placed likewise, HSE06 was 0.18 eV off on average (13% of the gap). That passed our check. Against 9 measured levels in insulators, which are less surely assigned, HSE06 gave a value for 7, and was 0.54 eV off on average (8% of the insulator's calculated gap), mostly too low. That missed our marks, but beat predicting no change between like cases. Against 36 measured valence offsets at insulators, HSE06 was 0.73 eV off on average (36% of their size), mostly too low. That missed our marks, but beat predicting no change between like cases. HSE06's isotropic hyperfine couplings were a median of 22% from 9 measured ones. That missed our marks, but beat predicting no change between like cases. A 4×4 k-mesh moved r²SCAN's formation energies of seven defects by up to 0.03 eV (about 1%) in a stack on Si that is 12 Å wide, and a Si vacancy's by 0.18 eV (about 5%) in one of 11 Å. The search for forms had one round unless the method says two, and it can miss a lower one, above all in a glass. After one round, a harder search put some charge over 0.1 eV lower in r²SCAN in 18 of 70 random defects, by 0.55 eV on average (19% of those formation energies) and up to 1.3. After two, a third round did so in 8 of 50 others, by 0.47 eV on average (23% of those formation energies) and up to 1.0. A state with fewer than two unpaired electrons had our DFT code's light search for lower electronic states, and its standard one lowered none of 180 such states. In 139 defects, VASP's r²SCAN levels on the same structures differed by 0.02 eV on average (0.8% of the first layer's HSE06 gap).", "notes": ["No vacancy was annealed. An ionic glass can close up around an ionised one, so charge +2 may reach lower forms, which would raise its levels. In two bulk cells of amorphous IGZO, anneals gained 0.5 to 0.9 eV, though much of that may have been the glass's own ageing.", "None of the other charges that were tried gave HSE06 a deep level in that range. This cell can't show a shallow level.", "The defect may have further levels in its own layer's wider gap, since a charge whose orbital lies in the bands of amorphous In₂O₃ can't be kept on it here."], "conventions": "Edges, levels and orbitals count from each functional's own valence edge of amorphous In₂O₃, where that layer comes nearest to the defect. A formation energy has the Fermi level there, and exchanges atoms with O₂ molecules. Atoms keep their numbers in the clean stack. The near atoms' places count from the defect's centre, with z across the layers. Each is at its periodic image nearest that, so a bond may cross the cell's edge. An IAO charge is an atom's charge in our DFT code's intrinsic atomic orbitals.", "the_site_in_the_clean_stack_in_HSE06": {"atoms": [{"atom": "O236", "bonds_angstrom": ["Hf 2.014", "Hf 2.119", "Hf 2.204"], "bond_angles_degrees": [103.0, 121.5, 133.7], "iao_charge": -0.79}], "distances_between_its_neighbours_angstrom": [3.38, 3.68, 3.8]}, "band_edges_eV": {"HSE06": {"amorphous In₂O₃": {"valence": 0.0, "conduction": 2.04}, "amorphous HfO₂": {"valence": -0.03, "conduction": 5.53}}, "HISS": {"amorphous In₂O₃": {"valence": 0.0, "conduction": 2.96}, "amorphous HfO₂": {"valence": -0.05, "conduction": 6.31}}, "TASK": {"amorphous In₂O₃": {"valence": 0.0, "conduction": 2.02}, "amorphous HfO₂": {"valence": -0.02, "conduction": 5.3}}, "r²SCAN": {"amorphous In₂O₃": {"valence": 0.0, "conduction": 1.12}, "amorphous HfO₂": {"valence": 0.01, "conduction": 4.45}}}, "lowest held charges as the Fermi level rises through the gap of amorphous In₂O₃": {"HSE06": ["+2"], "HISS": ["+2"], "TASK": ["+2"], "r²SCAN": ["+2"]}, "charge_states": [{"charge": "+2", "formation_energy_eV": {"HSE06": -0.53, "HISS": -1.31, "r²SCAN": 1.29}, "in_HSE06": {"net_spin_moment_mu_B": 0, "atoms": [{"atom": "Hf164", "bonds_angstrom": {"O219": 1.913, "O59": 1.97, "O172": 2.012, "O95": 2.054, "O119": 2.378}, "iao_charge": 1.59, "iao_charge_in_the_clean_stack": 1.55}, {"atom": "Hf170", "bonds_angstrom": {"O234": 1.984, "O81": 2.077, "O242": 2.121, "O246": 2.121, "O227": 2.154, "O205": 2.233, "O189": 2.523}, "iao_charge": 1.56, "iao_charge_in_the_clean_stack": 1.56}, {"atom": "Hf165", "bonds_angstrom": {"O212": 2.043, "O238": 2.058, "O124": 2.058, "O108": 2.073, "O205": 2.322, "O247": 2.398, "O118": 2.455}, "iao_charge": 1.57, "iao_charge_in_the_clean_stack": 1.58}, {"atom": "In36", "bonds_angstrom": {"O248": 2.05, "O176": 2.133, "O114": 2.141, "O82": 2.153, "O94": 2.17}, "iao_charge": 1.21, "iao_charge_in_the_clean_stack": 1.21}, {"atom": "O209", "bonds_angstrom": {"In28": 2.087, "In27": 2.175, "In42": 2.186, "In19": 2.308}, "bond_angles_degrees": [86.5, 90.1, 96.0, 104.0, 119.1, 144.5], "iao_charge": -0.81, "iao_charge_in_the_clean_stack": -0.81}, {"atom": "In42", "bonds_angstrom": {"O234": 2.087, "O248": 2.151, "O92": 2.166, "O209": 2.186, "O94": 2.211, "O189": 2.308}, "iao_charge": 1.22, "iao_charge_in_the_clean_stack": 1.22}, {"atom": "O81", "bonds_angstrom": {"Hf160": 2.018, "Hf170": 2.077, "Hf148": 2.247}, "bond_angles_degrees": [93.5, 104.1, 108.0], "iao_charge": -0.74, "iao_charge_in_the_clean_stack": -0.77}], "distances_across_the_defect_angstrom": {"Hf170–Hf165": 4.11, "Hf164–Hf165": 4.44, "Hf164–Hf170": 4.63}, "new_bonds_angstrom": {"In42–O209": 2.19, "O118–Hf165": 2.45, "O119–Hf164": 2.38, "Hf165–O247": 2.4, "Hf170–O189": 2.52}, "broken_bonds_angstrom": {"In36–O209": 2.72, "In42–O81": 2.86}, "largest_move_of_a_host_atom_angstrom": {"within 5 Å": 0.6, "beyond": 0.42}, "localised_orbitals": [{"eV": 4.69, "spin": "both", "filling": 0.0, "share_on_the_near_atoms": 0.54, "largest_shares": {"Hf164": 0.24, "Hf170": 0.07}}], "included_correction_for_periodic_images_eV": 0.16, "near_atoms_angstrom": {"Hf164": [1.48, -0.07, -1.78], "O124": [-2.21, -0.42, -1.08], "O205": [-1.63, 0.69, 1.9], "Hf170": [-0.31, -1.05, 2.38], "O238": [-0.74, 2.45, -0.87], "O219": [0.32, -1.49, -2.31], "Hf165": [-2.38, 1.42, -0.17], "O246": [-1.88, -1.78, 1.15], "O172": [2.66, -1.17, -0.57], "O242": [0.67, 0.77, 2.87], "O227": [1.68, -1.73, 1.91], "O178": [1.51, 2.77, 0.71], "O95": [0.47, 1.06, -3.17], "O214": [0.5, -3.47, -0.08], "O119": [2.17, 2.2, -1.9], "Hf155": [-1.5, -2.18, -2.61], "O175": [3.33, 0.77, 1.57], "O108": [-3.87, 0.37, 0.8], "O81": [-0.23, -3.12, 2.5], "O118": [-1.97, 3.2, 1.47], "Hf160": [-1.36, -3.75, 0.95], "O59": [3.1, -0.33, -2.87], "O234": [-1.75, -1.07, 3.75], "O212": [-3.33, 1.9, -1.92], "Hf148": [1.7, -3.8, 1.56], "O189": [0.86, -1.56, 4.55], "O247": [-4.26, 2.85, 0.22], "In42": [-1.16, -2.5, 5.14], "O176": [-1.81, 3.69, 4.67], "O92": [-1.25, -0.72, 6.36], "O248": [-2.92, -3.66, 4.72], "O94": [-0.14, -4.47, 5.19], "In36": [-2.09, -5.36, 5.5], "O209": [-1.79, -3.19, 7.12], "In19": [-0.5, -1.56, 8.11], "O82": [-3.97, 4.76, 6.07], "O114": [-1.49, 4.88, 7.41], "In28": [-3.73, -2.77, 7.77], "In27": [-1.25, -4.45, 8.81]}}, "change of HSE06's formation energy in a cell of twice the area, eV": -0.1}], "to_add_to_HSE06's_formation_energies_eV": {"with O from amorphous HfO₂ that is in equilibrium with the element Hf": -5.2}, "charges_tried_and_not_held": {"HSE06": {"0": "an electron lay in the stack's own empty states, wholly or in part"}, "r²SCAN": {"+1": "an electron lay in the stack's own empty states, wholly or in part", "0": "an electron lay in the stack's own empty states, wholly or in part"}}, "agreement_of_the_functionals": {"formation_energies_of_one_sign": "0 of 1"}, "run_times": ["r²SCAN relaxation in our DFT code, 7 runs (249 to 250 atoms): 114 to 1,793 s each on 16 vCPUs (AMD EPYC, Intel Xeon, Intel Xeon Platinum 8488C).", "search of the defect's forms with the learned potential PET-MAD, 2 runs (249 atoms): 208 to 398 s each on 16 vCPUs (AMD EPYC).", "r²SCAN single point with a search for lower states in our DFT code, 2 runs (249 to 250 atoms): 163 to 344 s each on 32 vCPUs (AMD EPYC, Intel Xeon).", "r²SCAN rough single points on the proposed forms in our DFT code (249 atoms): 306 s on 16 vCPUs (Intel Xeon Platinum 8488C).", "relaxations with a learned potential, and not DFT, 2 runs (249 atoms): 8 to 15 s each on one shared H100.", "HSE06 relaxation in our DFT code (250 atoms): 29 s on one H200.", "HSE06 single point with a search for lower states in our DFT code (250 atoms): 55 s on one H200.", "HSE06 relaxation in our DFT code, 3 runs (249 to 499 atoms): 29 to 78 s each on one H100.", "HSE06 single point with a search for lower states in our DFT code (249 atoms): 64 s on one H100.", "HISS single point with a search for lower states in our DFT code (249 atoms): 80 s on one H100.", "HISS single point with a search for lower states in our DFT code (250 atoms): 83 s on one H200.", "TASK single point with a search for lower states in our DFT code (249 atoms): 17 s on one H100.", "TASK single point with a search for lower states in our DFT code (250 atoms): 154 s on 32 vCPUs (AMD EPYC).", "r²SCAN relaxation in our DFT code (250 atoms): 14 s on one H100.", "HSE06 relaxation in our DFT code (500 atoms): 877 s on 60 vCPUs (Intel Xeon)."]}